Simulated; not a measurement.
{"formula": "C7H6Cl2N2O", "space_group": "P2_1/c", "property": "effective masses", "method": {"name": "r²SCAN+rVV10 without spin–orbit coupling or phonons, as the bare bands' conductivity masses, averaged over each edge's carriers at 300 K", "program": "The DFT code and BoltzTraP2 26.3.1"}, "notes": ["A carrier's mass is the harmonic mean over directions.", "The distance to the next band is the least at one k-point, among the states within 0.1 eV of the edge.", "Coordinates of k are in the reciprocal axes of the conventional cell.", "The remaining notes are on the crystal's structure and ground state.", "In a crystal of molecules, the gap in r²SCAN+rVV10 was typically 35 to 45% narrower than by G₀W₀ in our tests."], "values": {"electron_mass_mₑ": 4.1, "electron_masses_by_direction_mₑ": {"at 12° from [101]": 3.3, "along b": 4.2, "along [10−1]": 5.5}, "electron_density_of_states_mass_mₑ": 5.4, "effective_density_of_conduction_states_at_300_K_per_cm3": 3.2e+20, "conduction_bottom_at": "near k = (0.33, 0, 0.2)", "distance_to_the_next_conduction_band_eV": 0.0, "hole_mass_mₑ": 9.4, "hole_masses_by_direction_mₑ": {"at 8° from c": 6.0, "along b": 9.6, "at 8° from the normal to the bc plane": 21}, "hole_density_of_states_mass_mₑ": 9.8, "effective_density_of_valence_states_at_300_K_per_cm3": 7.6e+20, "valence_top_at": "Γ", "distance_to_the_next_valence_band_eV": 0.0}, "structure": {"cell": {"a": 7.483, "b": 14.273, "c": 8.926, "beta": 121.81}, "sites": [["C", "4e", 0.003, 0.1511, 0.1159], ["C", "4e", 0.0406, 0.5077, 0.2591], ["C", "4e", 0.0766, 0.0643, 0.1979], ["C", "4e", 0.1295, 0.2091, 0.0645], ["C", "4e", 0.1956, 0.6789, 0.4226], ["C", "4e", 0.24, 0.5367, 0.3044], ["C", "4e", 0.3196, 0.6223, 0.3871], ["H", "4e", 0.0225, 0.5589, 0.805], ["H", "4e", 0.2137, 0.2047, 0.7747], ["H", "4e", 0.2705, 0.1475, 0.5022], ["H", "4e", 0.3324, 0.0089, 0.7739], ["H", "4e", 0.4754, 0.645, 0.4228], ["H", "4e", 0.4897, 0.1812, 0.6774], ["O", "4e", 0.1349, 0.1899, 0.9322], ["N", "4e", 0.2308, 0.2187, 0.6709], ["N", "4e", 0.3449, 0.1538, 0.6355], ["Cl", "4e", 0.2924, 0.7122, 0.0193], ["Cl", "4e", 0.3236, 0.0258, 0.2514]], "relaxed_in": "r²SCAN+rVV10", "starting_structure": "a measured one from the Crystallography Open Database"}, "ground_state": {"method": "r²SCAN+rVV10", "program": "dft", "energy_above_hull_meV_per_atom": 325, "magnetic_order": "none"}, "notes_on_the_results": {"on_the_method": {"known_error": "We have no test on crystals of molecules or on bands as narrow as its electrons' and holes', whose masses depend strongly on the functional, and whose real carriers often hop as small polarons."}}, "run_times": {"this_property": ["r²SCAN+rVV10 single point with band energies, 6 runs (72 atoms, 12 k-points): from 9 s (bands at 2 k-points) to 2.6 min (bands at 320 k-points) on 16 vCPUs (Intel Xeon), summing to 9.2 min.", "BoltzTraP2, band interpolation and Boltzmann transport (72 atoms, 18 bands, 485 irreducible k-points): 7 s on 4 vCPUs (Intel Xeon).", "Together these used 2.5 vCPU-hours."]}}